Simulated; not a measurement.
{"material": "amorphous Pr₀.₆Ga₀.₄O₁.₅ on Si", "family": "amorphous insulators on silicon, germanium and other cubic channels", "design": {"channel": "Si", "host": "Pr", "guest": "Ga", "share": 0.4, "nitrogen": 0}, "what": "band alignment of amorphous Pr₀.₆Ga₀.₄O₁.₅ and Si(001), as the mean of 10 stacks", "method": "A stack is periodic, with two abrupt interfaces on Si(001), and has no native oxide, interlayer, hydrogen or fixed charge. The insulator has just enough extra anions to take the electrons of the faces' cut bonds. The insulator was melted and quenched between the faces by the learned potential PET-MAD, with every mass set to 25 u, under restraints that keep the channel whole, its back bonds free of anions, the anions apart and the film unpolarised. Then r²SCAN relaxed it for up to about eight steps at one k-point, with the channel's inner planes held, and lined up the two sides by the potentials at their atoms. The insulator's edges are medians over 6 cells of the glass alone, which PET-MAD quenched and r²SCAN relaxed. They are from PBE0 with 1/ε∞ of exact exchange, in one snapshot of PET-MAD's zero-point and 300 K vibrations. The channel's edges are HSE06's at r²SCAN's lattice, with the valence edge raised as spin–orbit coupling raises r²SCAN's. The code is our DFT code, but for the channel's lattice and spin–orbit shift and the glass's ε∞, which are VASP's. The optical permittivity is from r²SCAN in VASP.", "check_against_measurements": {"summary": "This method failed its check, against internal photoemission from one group on 12 channels and photoemission from seven groups on silicon. Between channels, a change in the insulator's conduction edge over the channel's valence edge was 0.68 eV off (root mean square), where 0.5 was allowed and predicting no change gives 0.70. A change of insulator was 0.69 eV off for electrons, against 0.64, and 0.87 for holes, against 0.92. Without silica, both were about twice as far off as predicting no change. Against internal photoemission, the conduction edges of insulators other than silica lay 0.5 eV too low on silicon, on average, and 0.5 eV too high on germanium. Barriers for holes were 0.7 eV too high on average, and Al₂O₃'s and HfO₂'s on silicon 0.9 to 2.3 eV too high. Nine of the alloy channels weren't compared, SiGe among them. The channel's gap, which the barrier for electrons subtracts, is unchecked, as are the density, the permittivity and the bonds.", "properties": {}}, "known_limit": "Where our DFT code holds a lanthanide's 4f shell in the core, it uses pslibrary's PAW files with an added f projector. That projector was set by agreement with VASP, so a repeat in VASP isn't wholly independent.", "caveats": ["The potential feels no long-range field, and it sets where the ions near the interface end up, and so the interface's dipole. Melting eight pairs again in r²SCAN moved their mean barriers by up to 0.7 eV, and the standard errors leave that out.", "A stack has a gap if r²SCAN gives it over 0.3 eV at its one k-point. The others are averaged in, and the mean is unsound if they are the majority.", "The learned potential treated Pr as La. DFT has Pr with its 4f shell in the core, so the edges leave out any 4f levels.", "By our own rule, a cell is partly crystallised if its cations' strongest Bragg peak is over half a perfect crystal's. Glassy ones have 0.15 to 0.4 of it, and some lie between.", "The hybrid's gaps of these glasses can miss those of real films by about 2 eV either way. Silica's is 9.9 eV against a measured 8.9 (Afanas'ev and Stesmans, 2000)."], "percent_of_stacks_with_a_gap": 60.0, "channel_gap_ev": 1.117, "values": {"electron_barrier_ev": 1.51, "hole_barrier_ev": 2.455, "insulator_gap_ev": 5.082, "density_g_cm3": 5.994, "optical_permittivity": 3.855}, "standard_errors_of_sampling": {"electron_barrier_ev": 0.181, "hole_barrier_ev": 0.174, "insulator_gap_ev": 0.105, "density_g_cm3": 0.022, "optical_permittivity": 0.018}, "standard_deviation_between_stacks_ev": 0.525, "with_the_glass_edges_from": {"r2scan": {"electron_barrier_ev": 0.996, "hole_barrier_ev": 1.448}, "hse06": {"electron_barrier_ev": 1.304, "hole_barrier_ev": 2.134}, "dielectric_dependent_pbe0_at_rest": {"electron_barrier_ev": 1.668, "hole_barrier_ev": 2.601}}, "partly_crystallised_but_counted_with_the_rest": {"stacks": "0 of 10", "cells_of_the_glass": "0 of 6"}, "definitions": "The barrier for holes is the channel's valence edge less the insulator's, and that for electrons is the insulator's conduction edge less the channel's. By our own rule, the glass's valence edge passes over one filled level for every 20 anions, which in oxides usually puts it 0.2 to 0.7 eV under the highest, and with nitrogen can put it further. Its conduction edge passes over up to as many empty levels that are spread over fewer than ten atoms.", "run_times": ["r²SCAN and HSE06 on the channel's crystal in our DFT code (8 atoms): 26 s on 16 vCPUs (Intel Xeon).", "melt, quench and vibrations of the glass with PET-MAD, 6 runs (100 atoms): 980 to 1,874 s each on 4 vCPUs (AMD EPYC, Intel Xeon).", "r²SCAN relaxation of the glass in our DFT code, 6 runs (100 atoms): 246 to 1,194 s each on 16 vCPUs (Intel Xeon).", "levels of the glass in our DFT code, once with HSE06 and twice with dielectric-dependent PBE0, 6 runs (100 atoms): 304 to 681 s each on 16 vCPUs (AMD EPYC, Intel Xeon).", "melt and quench of the insulator on the channel with PET-MAD, 10 runs (219 atoms): 520 to 1,505 s each on 16 vCPUs (AMD EPYC, Intel Xeon).", "r²SCAN relaxation of the stack in our DFT code, 10 runs (219 atoms): 236 to 519 s each on 16 vCPUs (Intel Xeon)."]}